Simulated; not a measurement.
{"formula": "SrPdIn", "space_group": "Pnma", "property": "phonon-limited electrical resistivity", "method": {"name": "Harmonic phonons and their coupling to the electrons by linear response in r²SCAN, without spin–orbit coupling, and then the Boltzmann equation, whose result our own script scales to the converged plasma energy", "program": "dft", "known_error": "In our tests it gave 0.35 to 1.6 times the measured resistivities of 37 compounds, and typically 0.85 times."}, "notes": ["The mesh of phonons stands for a supercell 12 Å wide. The electrons' smearing of 0.4 eV, with which the phonons were calculated, can hide a weak charge-density wave. For the sums over the Fermi surface, the phonons and their coupling were interpolated onto a much denser mesh.", "The resistivity that is given without an axis is the inverse of the conductivity's mean over directions, the mean free path is a mean too, and the plasma energy a root mean square.", "In our tests on 20 superconductors, λ in r²SCAN was typically 1.5 times the value inferred from experiment."], "caution": "Some of these results are doubtful; see the notes after them.", "structure": {"cell": {"a": 7.65, "b": 4.538, "c": 8.61}, "sites": [["Sr", "4c", 0.0334, 0.25, 0.179], ["Pd", "4c", 0.2782, 0.25, 0.877], ["In", "4c", 0.144, 0.25, 0.5626]], "relaxed_in": "r²SCAN", "starting_structure": "a calculated one from the Materials Project"}, "values": {"resistivity_300K_microohm_cm": 25, "resistivity_by_axis_300K_microohm_cm": {"a": 32, "b": 16, "c": 40}, "resistivity_rise_300K_percent_per_K": 0.34, "resistivity_77K_microohm_cm": 5.2, "resistivity_of_8nm_wire_along_best_of_three_axes_300K_microohm_cm": 24, "current_weighted_mean_free_path_300K_nm": 8.5, "drude_lifetime_300K_fs": 13, "electronic_thermal_conductivity_by_wiedemann_franz_300K_W_per_m_K": 29, "plasma_energy_eV": 3.8, "plasma_energy_by_axis_eV": {"a": 3.4, "b": 4.9, "c": 3.0}, "root_mean_square_fermi_speed_1e6_m_per_s": 0.55, "states_of_both_spins_at_fermi_level_per_eV_per_atom": 0.46, "electron_phonon_coupling_lambda": 0.3, "transport_electron_phonon_coupling": 0.31, "phonon_energy_below_which_half_of_the_transport_coupling_lies_meV": 10, "phonon_energy_below_which_half_of_the_resistivity_at_77K_lies_meV": 9.5}, "ground_state": {"method": "r²SCAN", "program": "dft", "energy_above_hull_meV_per_atom": 0, "magnetic_order": "none"}, "notes_on_the_results": {"notes": ["The density of states is averaged over much less than 0.1 eV, and a mean over that range differs from it.", "In μΩ cm, the resistivity is 1207 times the transport coupling, λ_tr, over the square of the plasma energy in eV, times 0.98 for how fully 300 K excites the phonons, and times 1.00 for the rest: the current favours the states that scatter least, and the bands change within kT of the Fermi level. The rise with temperature and the value at 77 K are by Ziman's formula, which at 77 K lay 10 to 80% above the full Boltzmann equation in our tests.", "The wire is a square one along b, the best of three directions at right angles, whose walls scatter every electron diffusely. Wires in other directions may differ: in our two tests on cubic metals, they gave up to 7% more in NiAl, and about twice as much in ReO₃.", "The mean free path isn't scaled to the converged plasma energy, and its convergence with the mesh for the Fermi surface wasn't checked. With an eighth of the points on the mesh for the Fermi surface, the resistivity comes out within 1%, and changes by up to 2% along single directions, and the wire's differs by under 1%. The full mesh's density of states is within 3% of the converged one. The phonons' own mesh wasn't refined. At q = (0, 0, 0.5), q = (0, 0.5, 0.5), q = (0.5, 0, 0), q = (0.5, 0, 0.5), q = (0.5, 0.5, 0) and q = (0.5, 0.5, 0.5) in the reciprocal axes of the cell that is given, where a distortion would double the primitive cell, the phonons are merely interpolated, so an instability there could be missed."]}, "run_times": {"this_property": ["r²SCAN single point (12 atoms, 45 k-points): 20 s on 4 vCPUs (Intel Xeon).", "r²SCAN single point (12 atoms, 320 k-points): 11 s on 16 vCPUs (AMD EPYC).", "r²SCAN relaxation (12 atoms, 144 k-points, 2 steps): 8 s on 16 vCPUs (AMD EPYC).", "r²SCAN DFPT electron–phonon coupling with its ground state, Boltzmann resistivity and Eliashberg equations (12 atoms, 108 k-points, 4-point q-mesh, 2,048-point fine k- and q-mesh): 2.3 h on 60 vCPUs (Intel Xeon).", "Together these used 140 vCPU-hours."]}}